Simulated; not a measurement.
{"formula": "Nb2CAs", "space_group": "P6_3/mmc", "property": "relaxed structure and ground state", "method": {"name": "PBE+D3", "program": "dft", "in_general": "The crystal is relaxed with density functional theory in a plane-wave PAW code, using PBE+D3, with spin. That is PBE, a GGA functional, with the D3(BJ) correction for dispersion forces. DFT starts from a learned potential's guess (PET-MAD or PET-OMat) where that lies near the starting structure, and from the starting structure too where the guess goes far. A few collinear magnetic orders are tried wherever a moment survives, and the relaxation keeps the starting symmetry unless such an order lowers it. All this is at 0 K, for perfectly ordered crystals, without zero-point energy, spin–orbit coupling or a Hubbard U."}, "structure": {"cell": {"a": 3.295, "c": 11.911}, "sites": [["Nb", "4f", "1/3", "2/3", 0.5947], ["C", "2a", 0, 0, 0], ["As", "2c", "1/3", "2/3", 0.25]], "relaxed_in": "PBE+D3", "starting_structure": "a calculated one from the Materials Project", "before_relaxation": {"space_group": "P6_3/mmc", "cell": {"a": 3.357, "c": 11.932}, "sites": [["Nb", "4f", "1/3", "2/3", 0.5947], ["C", "2a", 0, 0, 0], ["As", "2c", "1/3", "2/3", 0.25]]}}, "values": {"volume_Å3_per_atom": 14.0, "density_g_per_cm3": 8.09, "formation_energy_eV_per_atom": -0.716, "band_gap_eV": 0.0, "magnetic_order": "none"}, "notes_on_the_results": {"notes": ["Relaxed Nb₂CAs: space group P6_3/mmc, 8 atoms in the primitive cell, 14.00 Å³ per atom, 8.09 g/cm³", "Neighbours: Nb has 3 C at 2.21 Å, 3 As at 2.65 Å and 9 Nb (3 at 2.95 and 6 at 3.30 Å) [NbC₃As₃ octahedron, angles 77 to 96°]. C has 6 Nb at 2.21 Å. As has 6 Nb at 2.65 Å.", "Formation energy: −0.716 eV per atom, from bcc Nb (space group Im-3m), graphite (space group P6_3/mmc) and grey As (space group R-3m).", "Magnetism: no moments. No lower state came from starting with parallel spins.", "Band gap (PBE+D3): none, so it is a metal. The density of states at the Fermi level, averaged over about 0.1 eV, is 0.38 per eV per atom."]}, "run_times": {"this_calculation": ["PBE+D3 single point, 5 runs (8 atoms): from 2 s (363 k-points, light settings) to 12 s (363 k-points, spin-polarised, light settings) on 4 vCPUs, summing to 33 s.", "PBE+D3 relaxation, 2 runs (8 atoms): 13 s (484 k-points, 5 steps) and 18 s (1,125 k-points, 4 steps) on 4 vCPUs (AMD EPYC).", "PBE+D3 single point with band energies (8 atoms, 576 k-points, bands at 184 k-points): 12 s on 4 vCPUs (AMD EPYC).", "s-dftd3, D3 dispersion energies at several volumes (8 atoms): 1 s on 4 vCPUs (AMD EPYC).", "Together these used 5.1 vCPU-minutes."]}}